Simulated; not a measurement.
{"formula": "TiNi4Pt", "space_group": "P6/mmm", "property": "Bader charges", "method": {"name": "r²SCAN, with Bader's analysis of the density", "program": "our DFT code", "known_error": "In our tests on over 100 crystals, our DFT code's and VASP's mean charges of an element differed by 0.01 e in the median, and by about 0.3 e at most, in perchlorates, where our DFT code's match a calculation with all the electrons."}, "notes": ["A Bader charge is not an oxidation state: in a salt it's usually smaller, and in an alloy it also counts how the atoms share the space.", "Our own script averages the atoms' charges, and gives any maximum of the density on a bond between two like atoms of a non-metal or metalloid to those atoms.", "Electrons between the atoms, as in an electride, count as an atom's unless the density has a maximum there.", "The values leave out spin–orbit coupling."], "caution": "The crystal's structure or ground state is in some doubt; see the notes after the results.", "structure": {"cell": {"a": 4.055, "c": 5.085}, "sites": [["Ti", "1a", 0, 0, 0], ["Ni", "4h", "1/3", "2/3", 0.2529], ["Pt", "1b", 0, 0, 0.5]], "relaxed_in": "r²SCAN", "starting_structure": "a calculated one from the Alexandria database"}, "values": {"mean_charges_e": {"Ti": 1.55, "Ni": -0.15, "Pt": -0.95}, "mean_basin_volumes_Å3": {"Ti": 9.0, "Ni": 11.5, "Pt": 17.6}}, "ground_state": {"method": "r²SCAN", "program": "our DFT code", "energy_above_hull_meV_per_atom": 100, "magnetic_order": "antiferromagnetic", "kind_of_order_is_decided_in_this_method": false}, "notes_on_the_results": {"notes": ["The remaining notes are on the crystal's structure and ground state.", "The magnetic order is undecided, since the lowest states are too close to rank with confidence. DFT often gives a metal weak moments that the real one lacks, so this one's may not be real."]}, "run_times": {"this_property": ["Our DFT code, r²SCAN single point with Bader charges (6 atoms, 1,440 k-points, spin-polarised): 2.7 min on 4 vCPUs (Intel Xeon)."]}}